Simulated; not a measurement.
{"formula": "Tl2ReCl6", "space_group": "Fm-3m", "property": "effective masses", "method": {"name": "r²SCAN+rVV10 without spin–orbit coupling or phonons, as the bare bands' conductivity masses, averaged over each edge's carriers at 300 K", "program": "The DFT code and BoltzTraP2 26.3.1", "known_error": "We have no test on magnets, whose masses depend strongly on the functional."}, "notes": ["The distance to the next band is the least at one k-point, among the states within 0.1 eV of the edge.", "The masses are averaged over magnetic domains.", "Spin–orbit coupling on its heavy atoms can change the masses markedly.", "The moments are held in their order, which a real crystal may have lost at 300 K. Another order, even of nearly the same energy, can halve or double a heavy mass.", "The remaining notes are on the crystal's structure and ground state.", "Without a U, the gap in r²SCAN+rVV10 of a compound with moments on an open d shell can be several times too narrow.", "The magnetic orders were compared without spin–orbit coupling, which is strong on Re, and can change which is lowest.", "r²SCAN+rVV10 can choose the wrong magnetic order, or give one to a crystal that really has none."], "caution": "The crystal's structure or ground state is in some doubt; see the notes after the results.", "values": {"electron_mass_mₑ": 1.6, "electron_density_of_states_mass_mₑ": 1.7, "effective_density_of_conduction_states_at_300_K_per_cm3": 5.5e+19, "distance_to_the_next_conduction_band_of_its_spin_eV": 0.14, "hole_mass_mₑ": 2.6, "hole_density_of_states_mass_mₑ": 3.9, "effective_density_of_valence_states_at_300_K_per_cm3": 2e+20, "distance_to_the_next_valence_band_of_its_spin_eV": 0.01}, "structure": {"cell": {"a": 9.74}, "sites": [["Tl", "8c", 0.25, 0.25, 0.25], ["Re", "4a", 0, 0, 0], ["Cl", "24e", 0.2419, 0, 0]], "relaxed_in": "r²SCAN+rVV10", "starting_structure": "a calculated one, made by putting other elements into a structure from the Materials Project or the Crystallography Open Database and relaxing it with the learned potential PET-OMat"}, "ground_state": {"method": "r²SCAN+rVV10", "program": "dft", "energy_above_hull_meV_per_atom": 0, "magnetic_order": "antiferromagnetic"}, "notes_on_the_results": {"notes": ["The magnetic cell is twice as large as the crystal's primitive cell. That folds the bands, so the next band can be the same one, brought from another wavevector.", "The remaining notes are on the crystal's structure and ground state.", "In its magnetic order, a distortion strains the crystal by up to 0.2%, which is averaged out in the structure that is given."]}, "run_times": {"this_property": ["r²SCAN+rVV10 single point with band energies, 5 runs (18 atoms, 108 k-points, spin-polarised): from 18 s (bands at 20 k-points) to 1.9 min (bands at 320 k-points) on 16 vCPUs (Intel Xeon), summing to 5.6 min.", "BoltzTraP2, band interpolation and Boltzmann transport (18 atoms, 12 bands, 233 irreducible k-points): 5 s on 4 vCPUs (AMD EPYC).", "Together these used 89 vCPU-minutes."]}}